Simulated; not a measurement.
{"formula": "Li2Ni(CO3)2", "space_group": "P2_1/c", "property": "magnetic ground state among collinear orders", "method": {"name": "r²SCAN+U (U = 2.4 eV on Ni)", "program": "dft", "known_error": "On oxides and halides with a U in our tests, it told rightly whether a magnet has a net moment or is an antiferromagnet in 158 of 184, missed measured ordered moments by 0.3 μB on average, and gave an order to 10 of 11 that really have none. Its competing phases and elements may have used any of our builds. Put on one zero, their energies agreed within 0.13 meV per atom in nine of ten, but about one magnetic run in fifty ended in another state."}, "notes": ["The moments are spins alone, and a site's is that within a sphere whose radius is about 0.4 of its atom's shortest bond.", "A label such as O3 counts that element's sites, in the structure's order.", "In our tests on oxides of divalent Mn or Ni, the gap in r²SCAN with a U was mostly too narrow, by up to 1.8 eV."], "caution": "Some of these results are doubtful; see the notes after them.", "structure": {"cell": {"a": 5.044, "b": 7.728, "c": 6.125, "beta": 112.79}, "sites": [["Li", "4e", 0.3563, 0.0524, 0.662], ["Ni", "2a", 0, 0, 0], ["C", "4e", 0.1531, 0.7377, 0.8674], ["O", "4e", 0.088, 0.2452, 0.6073], ["O", "4e", 0.256, 0.5911, 0.8363], ["O", "4e", 0.2904, 0.6199, 0.3835]], "relaxed_in": "r²SCAN+U (U = 2.4 eV on Ni)", "starting_structure": "a calculated one from the Materials Project"}, "values": {"magnetic_order": "ferromagnetic", "kind_of_order_is_decided_in_this_method": false, "net_moment_μB_per_formula_unit": 2.0, "magnetisation_T": 0.21, "site_moments_μB": {"Ni": 1.69, "O3": 0.04, "O1": 0.03}, "list_of_orders": [{"order": "parallel spins", "energy_meV_per_magnetic_atom": 0}, {"order": "spins opposed in none of the Ni–Ni pairs at 4.93 Å, all at 5.04 Å and none at 6.13 Å", "energy_meV_per_magnetic_atom": 0.1}, {"order": "spins opposed in half of the Ni–Ni pairs at 4.93 Å, none at 5.04 Å and all at 6.13 Å", "energy_meV_per_magnetic_atom": 0.3}, {"order": "spins opposed in half of the Ni–Ni pairs at 4.93 Å, all at 5.04 Å and all at 6.13 Å", "energy_meV_per_magnetic_atom": 0.4}, {"order": "spins opposed in all of the Ni–Ni pairs at 4.93 Å, none at 5.04 Å and none at 6.13 Å", "energy_meV_per_magnetic_atom": 0.9}]}, "ground_state": {"method": "r²SCAN+U", "program": "dft", "energy_above_hull_meV_per_atom": 55}, "notes_on_the_results": {"notes": ["By their coarse meshes of k-points, the list's energies can be several meV off.", "The lowest orders that were compared lie within 1 meV per magnetic atom of each other, so in this method the crystal would order only below about 10 K, if at all, unless other pairs of spins couple more strongly.", "The crystal's relaxation began in space group P1 with 22 atoms in the primitive cell, and ended within 0.03 Å of the higher symmetry of space group P2_1/c.", "The magnetic order is undecided, since the lowest states are too close to rank with confidence. One of them has opposed spins and no net moment, and the values are for another.", "This is the lowest state found from nine collinear starts. The list's distances and energies, per Ni, are from rougher runs with fewer k-points, on the structure relaxed from parallel spins. With the two compared states relaxed and with the full k-points, the best other state lies 0.1 meV per Ni higher. In the rougher runs, an opposed order at +0.5 meV per Ni has a gap in r²SCAN+U that is 0.11 eV wider than parallel spins'. The list leaves out further states, from +0.4 up."]}}